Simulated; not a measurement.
{"fragment": "Al(CH3)F", "formula": "AlCH3F", "face": "NiAl(110)", "about": "Part of a network of reactions for the thermal atomic layer deposition of NiAl on itself. The slab was cut from the crystal at rev-vdW-DF2's lattice (a = 2.881 Å), and is 6.2 Å thick, with its lowest 50% of atoms held and Al and Ni outermost. In rev-vdW-DF2 it had the lowest surface energy of 8 endings of 5 low-index faces that aren't polar, each in its smallest cell, at chemical potentials midway between those of the film's equilibria with its two neighbouring solids. In rev-vdW-DF2's tests of this slab with Cl, CO and an adatom, a finer k-mesh than the energies' moved an energy of adsorption by up to 0.02 eV (1.2%), a wider cell (where the site was the same) by 0.01 eV (1.1%), and more held layers by 0.04 eV (2.9%), where the percentages are of those energies' mean size.", "method": "Plane-wave PAW DFT. rev-vdW-DF2 made the structures and vibrations, from starts that learned potentials proposed, and r²SCAN+rVV10, optB88-vdW and RPBE are single points on those structures. optB88-vdW is close kin to rev-vdW-DF2, so their agreement shows little, and RPBE has no dispersion, so it binds large fragments too weakly. A star marks what is adsorbed. Each fragment is alone in its cell on a clean face, where a film that grows is crowded and rough. Energies are electronic, with no zero-point energy unless they say so. The slab is Al32Ni32, with its lowest 32 atoms held, in a cell of 0.94 nm² by 22.5 Å, with a dipole correction. Its k-mesh is 2×2 shifted for structures and 3×3 for energies, which are extrapolated from a Gaussian smearing of 0.2 eV. Each energy had a search for lower electronic states. rev-vdW-DF2's also tested for a magnet, and the other methods have spin only where it found one. Free molecules and solids were relaxed in rev-vdW-DF2 too, in cells and meshes of their own, and each method has one cutoff for them and the slab. Atoms count as bonded within 1.22 times the sum of their covalent radii plus 0.1 Å, and hollows of different stacking aren't told apart. Wavenumbers are with the slab held still, so by the reduced mass the stretch of a bond to one of its atoms is too low, by up to about half where that atom is much the lighter.", "search": "The learned potential PET-MAD relaxed 112 starts, which were made by docking it at random sites. It then tried 64 changes to the lowest. Another learned potential relaxed 144 more starts. DFT relaxed 2 of the proposed structures.", "known_errors": ["Against 9 binding energies of H, O and small molecules on Ru, Rh and Ir, derived from measurements, the mean absolute error was 0.33 eV (29% of the mean size) in rev-vdW-DF2, 0.49 (43%) in r²SCAN+rVV10, 0.33 (29%) in optB88-vdW and 0.29 (25%) in RPBE. In rev-vdW-DF2, all of them were too strong. RPBE's error is mostly that of NH₃ and two alkanes, which it binds too weakly or not at all. In rev-vdW-DF2, 7 differences between them of over 0.2 eV (0.61 on average) were 25% off, and 100% had the right sign. So rev-vdW-DF2 missed our pass mark (0.2 eV and 25%, with differences under 50% off and 85% right in sign). Trends between faces are barely tested. No measured case had a halogen, a precursor or a large ligand, or was on Mo or a compound.", "In all 26 whole reactions that were checked against tabulated enthalpies (of metal halides, carbonyls and RuO₄), all four methods put the way from the gaseous precursor to the film too far uphill, by a mean 1.6 to 1.9 eV a molecule (47% to 57% of the mean size). Their spread doesn't show this error, and how it's shared among the steps is unknown.", "A random 75 early fragments were searched again, about three times as hard and from another seed. In rev-vdW-DF2 that found a state over 0.1 eV lower (3% of a mean formation energy) in 6 of them, by at most 0.8 eV. The larger ones among them had had about 50 to 65 starts on PET-MAD, where later ones have 112."], "first_starts_that_became_something_else_on_PET-MAD": {"AlF* + CH3*": 4}, "formation_energy_eV": {"reaction": "Al(solid) + CH4(g) + HF(g) → Al(CH3)F* + H2(g)", "rev-vdW-DF2": -2.09, "r²SCAN+rVV10": -2.26, "optB88-vdW": -2.29, "RPBE": -1.48, "range": "0.81 eV, 40% of their mean size (0.20 eV without RPBE)", "signs": "agree"}, "in_rev-vdW-DF2": {"bonded": "Al to 2 Al and 2 Ni; F to 1 Al", "bonds_to_the_slab_Å": {"Al1–Ni(s)": [2.46, 2.46], "Al1–Al(s)": [2.75, 2.9], "F6–Al(s)": [1.93]}, "own_bonds_Å": {"Al1–C2": 1.95, "C2–H3": 1.1, "C2–H4": 1.1, "C2–H5": 1.1, "Al1–F6": 1.82}, "bader_charge_e": 0.27, "bader_charges_e": {"Al1": 1.93, "C2": -0.73, "H3": 0.01, "H4": 0.01, "H5": 0.01, "F6": -0.96}, "work_function_eV": {"clean": 4.89, "with_it": 4.73}, "d_band_centre_of_the_bonded_atoms_when_clean_eV": -1.53, "largest_move_of_a_slab_atom_Å": 0.18, "wavenumbers_cm-1": "46 82 85 112 143 158 221 307 490 618 651 664 1174 1392 1396 2932 3008 3016", "structure_Å": "Al1 0.00 0.00 1.88; C2 0.66 -0.46 3.65; H3 1.56 -1.10 3.60; H4 0.92 0.44 4.22; H5 -0.10 -1.01 4.23; F6 -1.49 1.05 2.04; Al(s) 1.76 -1.25 -0.06; Al(s) -1.73 1.22 0.13; Ni(s) -0.74 -1.17 -0.15; Ni(s) 0.85 1.08 -0.15"}, "run_times": ["a search for a fragment's poses with the learned potential PET-MAD (70 atoms): 590 s on 16 vCPUs (AMD EPYC).", "relaxations with a learned potential, and not DFT (70 atoms): 9 s on one shared H100.", "rev-vdW-DF2 relaxation of a slab, 3 runs (64 to 70 atoms): 23 to 142 s each on 16 vCPUs (AMD EPYC).", "rev-vdW-DF2 single point on a slab, with a search for lower electronic states, 3 runs (64 to 70 atoms): 11 to 203 s each on 16 vCPUs (AMD EPYC).", "r²SCAN+rVV10 single point on a slab, with a search for lower electronic states, 2 runs (64 to 70 atoms): 71 to 153 s each on 16 vCPUs (AMD EPYC).", "optB88-vdW single point on a slab, with a search for lower electronic states, 2 runs (64 to 70 atoms): 18 to 43 s each on 16 vCPUs (AMD EPYC).", "RPBE single point on a slab, with a search for lower electronic states, 2 runs (64 to 70 atoms): 17 to 33 s each on 16 vCPUs (AMD EPYC).", "rev-vdW-DF2 force constants of an adsorbate by finite differences in the DFT code (70 atoms): 400 s on 16 vCPUs (AMD EPYC)."]}